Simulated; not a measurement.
{"formula": "WSe2", "space_group": "P6_3/mmc", "property": "a dopant's or impurity's charge states, levels and formation energy", "of": {"defect": "interstitial B"}, "series": ["Guests between the atoms in WSe2 (P6_3/mmc)", "B between the atoms in different crystals"], "results": {"r²SCAN+rVV10": {"method": {"name": "r²SCAN+rVV10 supercell at one k-point, searched from several starting structures in PBEsol, with more supplied afterwards, corrected for its size, and set against HSE06's band edges, with the energies of the states that are stable or nearly so from a larger supercell of 114 atoms at four k-points", "program": "VASP 6.6.1 for the supercells and the alignment of the band edges, and our DFT code for the host's permittivities, gap in HSE06 and competing phases, with our own scripts for the search, the relaxations and the size correction", "known_error": "As it's run here, against 10 measured levels of interstitials (all in Si or Ge), this method was 0.08 eV off on average, or 7% of the gap (18% at worst), where guessing mid-gap is 27% off. Any that it didn't find in the gap (2) count as at its edge. That passed our mark. The tests of the method as it's run here weren't blind: the calculation, and our rules for which values count, were refined after results on those cases had been seen, though nothing was fitted to them. Formation energies were checked only for 8 interstitial 3d metals in Si, and were 0.43 eV (16%) from measured ones on average, and mostly too low.", "formation_energies": "They are VASP's, all raised by 0.01 eV, which is our DFT code's difference from it on single points at a charge of 0, each with its own elements. That is because VASP's PAW files here are lighter."}, "values": {"host_band_gap_in_HSE06_eV": 1.5, "stable_charges": [1, 0, -1], "transition_levels": [{"charges": "+1/0", "above_valence_band_eV": 0.61, "below_conduction_band_eV": 0.89}, {"charges": "0/-1", "above_valence_band_eV": 0.78, "below_conduction_band_eV": 0.73}], "formation_energy_with_fermi_level_at_valence_band_top_eV": {"+3": 3.4, "+2": 3.38, "+1": 2.58, "0": 3.19, "-1": 3.96, "-2": 5.61}, "formation_energy_with_fermi_level_in_mid_gap_eV": 3.19, "growth_for_these_energies": {"favours_the_defect": "most", "chemical_potentials_from_elements_at_0_K_eV": {"B": -0.14}, "in_equilibrium_with": ["solid B₆Se (structure from our own calculations)", "solid WB₂ from our own calculations"]}, "unpaired_electrons": {"+1": 0, "0": 1, "-1": 0}, "capture_of_a_carrier": {"check_of_the_relaxation_energy": {"method": "r²SCAN+rVV10 in VASP, on its own structures, corrected for each cell's size", "in_the_first_supercell_at_one_k_point_eV": 0.24, "in_114_atoms_with_four_k_points_eV": 0.23}, "charge_before": -1, "captures": "hole", "zero_phonon_line_eV": 0.77, "relaxation_energy_eV": 0.24, "mean_phonon_energy_meV": 55, "huang_rhys_factor": null, "classical_barrier_to_nonradiative_capture_eV": 0.3, "emission_peak_if_radiative_eV": 0.54, "emission_width_at_300_K_eV": 0.3}}, "bader_charges": {"method": "Bader's partition of r²SCAN+rVV10's density in our DFT code, on VASP's structures and spins, in units of e. They are usually much smaller than formal charges.", "by_the_cell's_charge": {"+1": {"guest": -0.15, "nearest_neighbours": [{"element": "W", "count": 3, "mean_charge": 1.13, "in_the_perfect_crystal": 1.17}, {"element": "Se", "count": 4, "mean_charge": -0.45, "in_the_perfect_crystal": -0.59}]}, "0": {"guest": -0.11, "nearest_neighbours": [{"element": "W", "count": 3, "mean_charge": 1.09, "in_the_perfect_crystal": 1.18}, {"element": "Se", "count": 4, "mean_charge": -0.49, "in_the_perfect_crystal": -0.59}]}, "−1": {"guest": -0.06, "nearest_neighbours": [{"element": "W", "count": 3, "mean_charge": 1.04, "in_the_perfect_crystal": 1.18}, {"element": "Se", "count": 6, "mean_charge": -0.55, "in_the_perfect_crystal": -0.59}]}}}, "second_code": {"method": "Our DFT code repeated the stable states in r²SCAN+rVV10 as single points on VASP's structures and spins, with its own PAW files and its own energies of the elements. It then searched each for a lower electronic state, with the spin free and the atoms held. The structures, the band edges, any change in a larger supercell and any hydrogen-like estimate are taken from the first calculation, so those aren't checked.", "levels_above_valence_band": {"(+1/0)": {"VASP_eV": 0.61, "dft_eV": 0.62, "difference_as_percent_of_the_gap": 0.4}, "(0/−1)": {"VASP_eV": 0.78, "dft_eV": 0.79, "difference_as_percent_of_the_gap": 0.8}}, "formation_energy_from_the_elements_in_mid_gap": {"VASP_eV": 3.04, "dft_eV": 3.05, "difference_as_percent": 0.3}, "search_by_charge": {"+1": "It found no state more than 0.05 eV lower.", "0": "It found no state more than 0.05 eV lower.", "−1": "It found no state more than 0.05 eV lower."}}, "g0w0": {"method": "Our DFT code ran G₀W₀ from r²SCAN, without spin–orbit coupling, on the host's own cell, with a k-mesh of 5×5×2, and on the defect's closed shells, with the supercell's 54 sites and one k-point. A closed shell's quasiparticle gives the level with the atoms held, and our own code corrects that for the cell's size, taking its charge as a point. It also adds the change that treating the layers as dielectric slabs makes to r²SCAN+rVV10's level in that cell. VASP's energy of the relaxation that follows is added where an electron leaves, and subtracted where one arrives. A level that takes several electrons at once is the mean of its steps. These levels weren't converged in the cell's size or checked against measurements, and a d or f level can depend strongly on the functional from which G₀W₀ starts.", "host's_gap_eV": 1.48, "levels": {"(+1/0)": {"r²SCAN+rVV10's_level_as_percent_of_HSE06's_gap": 41, "G₀W₀'s_level_above_its_valence_band_eV": 0.59, "as_percent_of_its_gap": 40, "steps": [{"from_charge": 1, "to_charge": 0, "G₀W₀'s_level_with_the_atoms_held_eV": 0.94, "r²SCAN+rVV10's_relaxation_energy_eV": 0.27, "change_in_a_larger_supercell_eV": -0.09}]}, "(0/−1)": {"r²SCAN+rVV10's_level_as_percent_of_HSE06's_gap": 52, "G₀W₀'s_level_above_its_valence_band_eV": 0.78, "as_percent_of_its_gap": 53, "steps": [{"from_charge": -1, "to_charge": 0, "G₀W₀'s_level_with_the_atoms_held_eV": 0.58, "r²SCAN+rVV10's_relaxation_energy_eV": 0.24, "change_in_a_larger_supercell_eV": -0.03}]}}}}, "HSE06": {"method": {"name": "HSE06 supercell at one k-point, with the atoms relaxed from where r²SCAN+rVV10 left them after a search in PBEsol, and from the structures that were supplied afterwards, and corrected for its size, with r²SCAN+rVV10's changes of energy in a larger supercell of 114 atoms at four k-points", "program": "Our DFT code, after the semilocal runs in VASP 6.6.1, with our own scripts for the search, the relaxations and the size correction", "known_error": "As it's run here, against 9 measured levels of interstitials (all in Si or Ge), this method was 0.13 eV off on average, or 12% of the gap (28% at worst), where guessing mid-gap is 26% off. Any that it didn't find in the gap (2) count as at its edge. That missed our pass mark, since it lacked over a fifth of the levels. It gave no value for 1 more. The tests of the method as it's run here weren't blind: the calculation, and our rules for which values count, were refined after results on those cases had been seen, though nothing was fitted to them."}, "values": {"host_band_gap_eV": 1.51, "stable_charges": [1, 0, -1], "transition_levels": [{"charges": "+1/0", "above_valence_band_eV": 0.57, "below_conduction_band_eV": 0.94}, {"charges": "0/-1", "above_valence_band_eV": 0.69, "below_conduction_band_eV": 0.82}], "capture_of_a_carrier": {"check_of_the_relaxation_energy": {"method": "r²SCAN+rVV10 in VASP, on its own structures, corrected for each cell's size", "in_the_first_supercell_at_one_k_point_eV": 0.23, "in_114_atoms_with_four_k_points_eV": 0.26}, "charge_before": 0, "captures": "electron", "zero_phonon_line_eV": 0.82, "relaxation_energy_eV": 0.27, "mean_phonon_energy_meV": 49, "huang_rhys_factor": null, "classical_barrier_to_nonradiative_capture_eV": 0.29, "emission_peak_if_radiative_eV": 0.56, "emission_width_at_300_K_eV": 0.31}}}, "DD-RSH-CAM": {"method": {"name": "DD-RSH-CAM supercell at one k-point, with the atoms relaxed from where r²SCAN+rVV10 left them after a search in PBEsol, and from the structures that were supplied afterwards, and corrected for its size, with r²SCAN+rVV10's changes of energy in a larger supercell of 114 atoms at four k-points", "program": "Our DFT code, after the semilocal runs in VASP 6.6.1, with our own scripts for the search, the relaxations and the size correction", "known_error": "As it's run here, against 9 measured levels of interstitials (all in Si or Ge), this method was 0.23 eV off on average, or 20% of the gap (54% at worst), and mostly too high, where guessing mid-gap is 26% off. Any that it didn't find in the gap (2) count as at its edge. That missed our pass mark, since it lacked over a fifth of the levels. It gave no value for 1 more. The tests of the method as it's run here weren't blind: the calculation, and our rules for which values count, were refined after results on those cases had been seen, though nothing was fitted to them."}, "values": {"host_band_gap_eV": 1.51, "stable_charges": [1, 0, -1], "transition_levels": [{"charges": "+1/0", "above_valence_band_eV": 0.61, "below_conduction_band_eV": 0.9}, {"charges": "0/-1", "above_valence_band_eV": 0.74, "below_conduction_band_eV": 0.77}], "capture_of_a_carrier": {"check_of_the_relaxation_energy": {"method": "r²SCAN+rVV10 in VASP, on its own structures, corrected for each cell's size", "in_the_first_supercell_at_one_k_point_eV": 0.23, "in_114_atoms_with_four_k_points_eV": 0.26}, "charge_before": 0, "captures": "electron", "zero_phonon_line_eV": 0.77, "relaxation_energy_eV": 0.26, "mean_phonon_energy_meV": 51, "huang_rhys_factor": null, "classical_barrier_to_nonradiative_capture_eV": 0.25, "emission_peak_if_radiative_eV": 0.51, "emission_width_at_300_K_eV": 0.31}}}}, "agreement": "The functionals r²SCAN+rVV10, HSE06 and DD-RSH-CAM agree that this defect can turn positive (a donor level) or negative (an acceptor level), and that it is stable at a charge of +1, 0 and −1. A level counts here however deep it is, and needn't dope the crystal. Of the levels that can be compared, (0/−1) differs most: r²SCAN+rVV10, HSE06 and DD-RSH-CAM put it 52%, 46% and 49% of the way up their gaps, and differ by 6% of the gap. These results aren't independent: they share the structures that were supplied, the hybrids otherwise start from r²SCAN+rVV10's structures and spins, or from each other's, and try no other charge, and r²SCAN+rVV10 takes HSE06's band edges.", "formation_energy_from_the_elements_in_mid_gap": {"about": "The guest comes from its element at 0 K, and any atom that it replaces returns to its own, so no compound limits their chemical potentials. The Fermi level is in the middle of HSE06's gap, and each method has its own lowest charge there. The elements have r²SCAN's structures and magnetic orders in each method, but for weak moments and moves worth under 0.05 eV, and any change that r²SCAN found in a larger supercell is added in each. Unless it's noted otherwise, the r²SCAN and rev-vdW-DF2 values are VASP's, shifted by our DFT code's difference from it on single points in r²SCAN. The HSE06 value comes from the same code and supercells as its levels, with no dispersion forces. The rev-vdW-DF2 value comes from single points in VASP on r²SCAN's structures and spins, at each charge within 0.5 eV of the lowest in r²SCAN. HSE06's and rev-vdW-DF2's formation energies haven't been checked against measurements. The charge in mid-gap is 0 in r²SCAN+rVV10, −1 in HSE06, 0 in rev-vdW-DF2.", "r²SCAN+rVV10": {"program": "VASP, shifted towards our DFT code", "charge": 0, "energy_eV": 3.05}, "HSE06": {"program": "our DFT code", "charge": -1, "energy_eV": 2.91, "by_charge_with_fermi_level_at_valence_band_top_eV": {"+1": 2.4, "0": 2.98, "−1": 3.67}}, "rev-vdW-DF2": {"program": "VASP, shifted towards our DFT code", "charge": 0, "energy_eV": 2.94}, "agreement": {"on_the_sign": "they agree", "spread_eV": 0.14, "spread_as_percent_of_the_mean_size": 5}}, "explaining_quantities": {"about": "These are for the first supercell, and the charges that came out stable, except those whose energy is only an estimate. Each functional relaxes from the last one's structure, and stops once it's predicted to gain under 8 meV more (16 in r²SCAN, after its first step), so distances may be a few hundredths of an Å off its own minimum, or still the last one's. One k-point can split bonds that should be equal, by as much as 6% for a soft centre in a narrow gap, and so a splitting of that size doesn't show a real distortion. A guest's move off its site may be false too. Orbitals are Kohn–Sham ones at the supercell's one k-point, which misses the band edges, and count from that functional's own valence-band top with no correction for the cell's charge, so they aren't transition levels. The nearest atoms needn't all be bonded.", "host_band_edges_on_r²SCAN+rVV10's_structure_with_the_mean_potentials_aligned": {"r²SCAN+rVV10": {"valence_band_top_eV": 0.0, "conduction_band_bottom_eV": 1.12}, "HSE06": {"valence_band_top_eV": -0.2, "conduction_band_bottom_eV": 1.3}}, "host_static_permittivity_in_r²SCAN_principal_values": [6.3, 14.6, 14.6], "r²SCAN+rVV10": {"moments_and_shares": "within VASP's atomic spheres", "by_charge": {"+1": {"nearest_atoms_Å": {"W": [1.99, 2.17, 2.19], "Se": [2.29, 2.29, 2.39, 2.41]}, "largest_move_of_a_host_atom_Å": 0.44, "the_cell's_moment_μB": 0, "highest_filled_orbital": {"eV": -0.33, "percent_on_the_guest": 0}, "lowest_empty_orbital": {"eV": 0.65, "percent_on_the_guest": 5}}, "0": {"no_atom_moved_in_this_functional": true, "nearest_atoms_Å": {"W": [2.05, 2.18, 2.19], "Se": [2.37, 2.38, 2.41, 2.41]}, "largest_move_of_a_host_atom_Å": 0.35, "the_cell's_moment_μB": 1, "moment_on_the_guest_μB": 0.06, "highest_filled_orbital": {"eV": 0.29, "percent_on_the_guest": 5}, "lowest_empty_orbital": {"eV": 0.74, "percent_on_the_guest": 6}}, "-1": {"nearest_atoms_Å": {"W": [2.12, 2.15, 2.15], "Se": [2.48, 2.49, 2.49, 2.49, 2.56, 2.56]}, "largest_move_of_a_host_atom_Å": 0.25, "the_cell's_moment_μB": 0, "highest_filled_orbital": {"eV": 0.49, "percent_on_the_guest": 8}, "lowest_empty_orbital": {"eV": 1.51, "percent_on_the_guest": 0}}}}, "HSE06": {"moments_and_shares": "Hirshfeld's and Voronoi's, in our DFT code", "by_charge": {"+1": {"nearest_atoms_Å": {"W": [1.99, 2.18, 2.19], "Se": [2.27, 2.29, 2.37, 2.4]}, "largest_move_of_a_host_atom_Å": 0.43, "the_cell's_moment_μB": 0, "highest_filled_orbital": {"eV": -0.36, "percent_on_the_guest": 0}, "lowest_empty_orbital": {"eV": 1.03, "percent_on_the_guest": 9}}, "0": {"no_atom_moved_in_this_functional": true, "nearest_atoms_Å": {"W": [2.05, 2.18, 2.19], "Se": [2.37, 2.37, 2.4, 2.4]}, "largest_move_of_a_host_atom_Å": 0.35, "the_cell's_moment_μB": 1, "moment_on_the_guest_μB": 0.07, "highest_filled_orbital": {"eV": 0.19, "percent_on_the_guest": 10}, "lowest_empty_orbital": {"eV": 1.11, "percent_on_the_guest": 11}}, "-1": {"nearest_atoms_Å": {"W": [2.12, 2.15, 2.15], "Se": [2.48, 2.48, 2.49, 2.49, 2.54, 2.55]}, "largest_move_of_a_host_atom_Å": 0.24, "the_cell's_moment_μB": 0, "highest_filled_orbital": {"eV": 0.37, "percent_on_the_guest": 12}, "lowest_empty_orbital": {"eV": 1.94, "percent_on_the_guest": 0}}}}, "DD-RSH-CAM": {"moments_and_shares": "Hirshfeld's and Voronoi's, in our DFT code", "by_charge": {"+1": {"nearest_atoms_Å": {"W": [1.99, 2.18, 2.18], "Se": [2.27, 2.29, 2.37, 2.4]}, "largest_move_of_a_host_atom_Å": 0.43, "the_cell's_moment_μB": 0, "highest_filled_orbital": {"eV": -0.35, "percent_on_the_guest": 0}, "lowest_empty_orbital": {"eV": 1.07, "percent_on_the_guest": 8}}, "0": {"nearest_atoms_Å": {"W": [2.04, 2.17, 2.19], "Se": [2.37, 2.37, 2.4, 2.41]}, "largest_move_of_a_host_atom_Å": 0.34, "the_cell's_moment_μB": 1, "moment_on_the_guest_μB": 0.07, "highest_filled_orbital": {"eV": 0.24, "percent_on_the_guest": 10}, "lowest_empty_orbital": {"eV": 1.16, "percent_on_the_guest": 11}}, "-1": {"nearest_atoms_Å": {"W": [2.12, 2.15, 2.15], "Se": [2.48, 2.48, 2.49, 2.49, 2.54, 2.55]}, "largest_move_of_a_host_atom_Å": 0.25, "the_cell's_moment_μB": 0, "highest_filled_orbital": {"eV": 0.4, "percent_on_the_guest": 12}, "lowest_empty_orbital": {"eV": 1.94, "percent_on_the_guest": 0}}}}}, "structure": {"host": {"relaxed_in": "r²SCAN+rVV10", "relaxed_by": "our DFT code", "cell": {"a": 3.3, "c": 13.151}, "sites": [["W", "2c", "1/3", "2/3", 0.25], ["Se", "4f", "1/3", "2/3", 0.6234]], "starting_structure": "a measured one from the Crystallography Open Database"}, "defect_in_r²SCAN+rVV10": {"supercell_vectors_Å": [[9.9, 0.0, 0.0], [4.95, 8.574, 0.0], [0.0, 0.0, 13.151]], "the_16_nearest_atoms_from_the_guest_by_charge_Å": {"+1": [["W", -1.72, 1.0, 0.09], ["W", 0.45, -2.12, 0.08], ["W", 2.08, 0.67, 0.08], ["Se", 0.26, 1.67, -1.53], ["Se", -1.33, -1.07, -1.53], ["Se", 0.27, 1.66, 1.69], ["Se", -1.32, -1.08, 1.7], ["Se", 2.09, -1.22, -1.64], ["Se", 2.08, -1.21, 1.8], ["W", 0.31, 3.61, 0.09], ["W", -2.97, -2.09, 0.09], ["Se", -3.17, 1.82, -1.7], ["Se", -3.17, 1.82, 1.89], ["W", 3.67, -2.13, 0.09], ["Se", 3.57, 1.74, -1.61], ["Se", 0.27, -3.99, -1.6]], "0": [["W", -1.78, -1.01, 0.0], ["W", 2.0, -0.86, 0.0], ["W", 0.24, 2.18, 0.0], ["Se", 0.17, -1.74, 1.6], ["Se", 0.17, -1.74, -1.61], ["Se", -1.44, 1.06, 1.61], ["Se", -1.44, 1.06, -1.61], ["Se", 1.91, 1.12, 1.67], ["Se", 1.91, 1.12, -1.67], ["W", 0.19, -3.68, 0.0], ["W", -3.11, 2.03, 0.0], ["W", 3.52, 2.05, 0.0], ["Se", -3.23, -1.85, 1.79], ["Se", -3.23, -1.85, -1.79], ["Se", 3.51, -1.81, 1.72], ["Se", 3.51, -1.81, -1.73]], "-1": [["W", -1.84, -1.06, 0.0], ["W", 1.88, -1.04, 0.0], ["W", 0.04, 2.15, 0.0], ["Se", 0.04, -1.88, 1.62], ["Se", 0.04, -1.88, -1.62], ["Se", -1.62, 0.99, 1.62], ["Se", -1.62, 0.98, -1.62], ["Se", 1.7, 0.99, 1.63], ["Se", 1.7, 0.99, -1.64], ["W", 0.04, -3.8, 0.0], ["W", -3.27, 1.93, 0.0], ["W", 3.34, 1.93, 0.0], ["Se", -3.33, -1.92, 1.76], ["Se", -3.33, -1.92, -1.76], ["Se", 3.39, -1.92, 1.75], ["Se", 3.39, -1.92, -1.75]]}}}, "notes": {"on all the methods": ["Charges from +3 to −3 were calculated, in a supercell of 54 atoms whose images lie 9.9 Å apart. There, at one mean-value k-point, away from Γ, VASP relaxed 127 defect structures with PBEsol, and then, with r²SCAN+rVV10, the best at each charge that the defect held. A relaxation stops, often at its first step in the second functional, once it is predicted to gain under 4 meV more in the first or 8 meV in the second (16 after its first step), and that gain is counted. One that runs out of steps may have up to 50 meV left. The size correction (after Kumagai and Oba) uses a static permittivity of 6.4 to 14.6 by axis. That correction takes the crystal as uniform, and served for the search's comparisons of sites, structures and spins in PBEsol and r²SCAN+rVV10, and for relaxation energies. For the formation energies and levels it was then replaced, in each functional and supercell, by a like correction for a Gaussian charge in a stack of dielectric slabs, one for each layer, with 0.7 Å of vacuum between them and the same overall permittivities. That includes a dipole across the nearest gap between layers, whose size was matched to the far atoms' potentials. None of the tests against measurements used the slabs. Of the structures in PBEsol, 60 began from random places, at charges of +1, 0, −1, −2 and −3, and eight of these came to no usable end. Where PBEsol left other forms near the best there, the lowest few were relaxed in r²SCAN+rVV10 too. Last, 14 in PBEsol began from the best structure of a nearby charge. That stage, with its finds carried to nearby charges, lowered the first supercell's own state by 0.05 eV at +1. After all that, one more structure was supplied, since other runs of ours suggested a lower state or a further stable charge. At +3 there was one that this study's own search had found and passed over, and that the slabs' correction favours more than the uniform one does. That one was relaxed in r²SCAN+rVV10 in the first supercell and, if it was sound there, in the larger one, which decides. That lowered r²SCAN+rVV10's own state by 0.32 eV at +3. No such find was supplied at other charges, whose changes in the larger supercell stay as they were.", "Each layer's mean position in its plane was held, since in a supercell one defect can make whole layers slide, as it couldn't in a large crystal.", "But for what was supplied, only its likeliest places and some random ones were calculated, so a lower one may have been missed.", "A guest that takes a host atom's site, and leaves that atom between the others, can count as this defect too, but the search often misses such forms. The values aren't compared with those of the two as separate defects, which may cost less.", "Only the nearest neighbours are listed, so longer bonds may be left out.", "Every value leaves out spin–orbit coupling, which in r²SCAN+rVV10 narrows the host's gap by 0.08 eV (7%).", "The host was relaxed with its symmetry kept. On a coarser k-mesh that both codes took, VASP's gap with the supercell's PAW files differs from our DFT code's in HSE06 by +0.019 eV (+1.3%), and in DD-RSH-CAM by +0.040 eV (+2.7%).", "DD-RSH-CAM's share of exact exchange comes from the electronic permittivity in r²SCAN, and wasn't made self-consistent. Fitted to the screening in the random-phase approximation on r²SCAN's bands, its inverse range is 1.36 Å⁻¹.", "The search can still miss a lower structure. In 91 settled defects of a random sample, twelve further random starting structures at each charge that they held lowered the least energy at some Fermi level by over 0.1 eV in 11, in r²SCAN's first supercell. The median of those falls was 0.4 eV (17% of the gap), and the largest 1.9 eV. Counting unstable charges too, 27 of 424 states fell by over 0.1 eV. This record's values include no such further random structures.", "At a charge of +1, the stage with random starts replaced the search's earlier state, for a gain of under 0.5 eV. That earlier state didn't go on to any larger supercell or hybrid, where it could be the lower. ", "To scale any error here, 0.1 eV is 6.7% of this crystal's gap in HSE06. The tests and other runs of ours that the methods' notes cite mostly used earlier builds of the programs."], "on r²SCAN+rVV10": ["Aligned by the mean electrostatic potential, HSE06's valence-band top lies 0.20 eV below r²SCAN+rVV10's, and its conduction-band bottom 0.18 eV above r²SCAN+rVV10's, whose gap is 1.12 eV with the supercell's settings. Unless it is said below, a deep level stays put while those edges move, so its depth changes by that edge's shift.", "With r²SCAN+rVV10, VASP also relaxed the states that are stable or nearly so in a larger supercell, of 114 atoms whose images lie 14.4 Å apart, and corrected them likewise. That changed their energies by −0.02 eV at +3, −0.06 eV at +1, −0.15 eV at 0, −0.18 eV at −1, −0.10 eV at −2 and −0.23 eV at −3. In that cell they and the perfect crystal were last relaxed with four k-points in place of one, which by itself changed their energies by up to 0.03 eV. The results include those changes, while the structures and the relaxation that follows a capture are the first cell's. Any other charge takes the change of the nearest one that was repeated. Counting from the valence-band top, the first cell alone gave (+1/0) at 0.70 eV; (0/−1) at 0.81 eV. A still larger cell might move the formation energy by up to as much again, either way.", "At a charge of +1, it has 3 W at 1.99 to 2.19 Å and 4 Se at 2.29 to 2.41 Å. At a charge of 0, with one unpaired electron and 64% of the atoms' spin on two W, it has 3 W at 2.05 to 2.19 Å and 4 Se at 2.37 to 2.41 Å. At a charge of −1, it has 3 W at 2.12 to 2.15 Å and 6 Se at 2.48 to 2.56 Å.", "At a charge of −3 it or the atoms near it can rearrange, but the best such structure that was found misses being stable by 0.16 eV where it comes nearest: it has 1 Se at 1.91 Å and 3 W at 2.20 Å, and one Se atom has moved 1.1 Å away from it.", "From its element at 0 K, whatever else that would form, it costs 0.14 eV less.", "At a charge of −1 the defect can capture a hole from the valence-band top, which frees 0.77 eV. The atoms then move, by 2.9 amu^½ Å in mass-weighted distance, and give 0.24 eV to phonons, so the emission peaks at 0.54 eV. By the forces that set off that motion, the phonons' mean energy is 55 meV. That makes the band 0.27 eV wide at half its height in the cold, and 0.30 eV at 300 K. The two states' parabolas cross 0.30 eV up, which is the classical barrier to capture without light. Any error in HSE06's gap passes into these energies. Stiff modes rule the phonons' mean energy, and far softer ones the atoms' motion, so that Huang–Rhys factor can't be trusted. In our tests of an earlier version of this method in GaN, emission peaks were 0.15 to 0.9 eV too low, or 4 to 26% of its gap.", "These numbers aren't settled, and are only for information. With the Fermi level at the valence-band top, the formation energy came out at 7.13 eV at a charge of −3.", "The charge 0 is stable by only 0.08 eV, which is within this method's error, so it may not be stable at all.", "The chemical potentials rest on energies at 0 K in r²SCAN+rVV10, by our DFT code, of the elements, the host and any competing phases, each relaxed within its symmetry and searched for lower magnetic states in small cells. Those phases were picked from lists of known and predicted crystals by earlier calculations and learned potentials' estimates, so one may have been missed. Unmeasured cells that seem to be only the host with a little of the guest weren't counted.", "The potentials depend on a compound of which our lists have no measured structure. If it isn't really so stable, the defect would usually cost less."], "on HSE06": ["Our DFT code then relaxed the perfect cell and eight of the defect's structures in HSE06, on the same lattice but without dispersion forces. The perfect cell's atoms moved by up to 0.01 Å, which gained 0.03 eV, and the defect's structures were given the same moves beforehand. The valence-band top and the gap of 1.51 eV are HSE06's by our DFT code for the crystal's own cell, whose atoms were relaxed likewise, but on a k-mesh and with its symmetry kept. That widened the gap by 0.01 eV.", "At each structure's end our DFT code searched for a lower electronic state, with the net spin free. The atoms were held in that search, so it can miss a state that is lower only once they have moved. For the states that count it found none more than 0.03 eV lower.", "Last, this hybrid relaxed the defect straight from each supplied structure. At +3 that gave the state that counts, whose gain on relaxing is from there.", "With r²SCAN+rVV10, VASP also relaxed the states that are stable or nearly so in a larger supercell, of 114 atoms whose images lie 14.4 Å apart, and corrected them likewise. That changed their energies by −0.02 eV at +3, −0.06 eV at +1, −0.15 eV at 0, −0.18 eV at −1, −0.10 eV at −2 and −0.23 eV at −3. In that cell they and the perfect crystal were last relaxed with four k-points in place of one, which by itself changed their energies by up to 0.03 eV. HSE06 wasn't run in that cell, and its energies at those charges are given the same changes. Any other charge takes the change of the nearest one that was repeated.", "As the Fermi level rises through the gap, the defect's charge goes from +1 to 0, then −1. (+1/0) lies 0.57 eV above the valence-band top and 0.94 eV below the conduction-band bottom. (0/−1) lies 0.69 eV above the valence-band top and 0.82 eV below the conduction-band bottom.", "Counting from the valence-band top, the study from r²SCAN+rVV10's energies, in HSE06's gap of 1.50 eV on r²SCAN's structure, has (+1/0) at 0.61 eV; (0/−1) at 0.77 eV.", "At a charge of +1, it has 3 W at 1.99 to 2.19 Å and 4 Se at 2.27 to 2.40 Å. At a charge of 0, with one unpaired electron and 55% of the atoms' spin on two W, it has 3 W at 2.05 to 2.19 Å and 4 Se at 2.37 to 2.40 Å. At a charge of −1, it has 3 W at 2.12 to 2.15 Å and 6 Se at 2.48 to 2.55 Å.", "At a charge of −3 it can rearrange, but the best such structure that was found misses being stable by 0.49 eV where it comes nearest: it has 1 Se at 1.90 Å and 3 W at 2.20 Å, and one Se atom has moved 1.1 Å away from it.", "The defect's own relaxation in HSE06 gained 0.01 eV at +3, 0.01 eV at +2, 0.01 eV at +1, 0.00 eV at 0, 0.01 eV at −1, 0.01 eV at −2 and 0.01 eV at −3.", "At a charge of 0 the defect can capture an electron from the conduction-band bottom, which frees 0.82 eV. The atoms then move, by 3.0 amu^½ Å in mass-weighted distance, and give 0.27 eV to phonons, so the emission peaks at 0.56 eV. By the forces that set off that motion, the phonons' mean energy is 49 meV. That makes the band 0.27 eV wide at half its height in the cold, and 0.31 eV at 300 K. The two states' parabolas cross 0.29 eV up, which is the classical barrier to capture without light. Any error in HSE06's gap passes into these energies. Stiff modes rule the phonons' mean energy, and far softer ones the atoms' motion, so that Huang–Rhys factor can't be trusted. This hybrid's light, as it's calculated here, wasn't checked against measurement.", "The charge 0 is stable by only 0.06 eV, which is within this method's error, so it may not be stable at all."], "on DD-RSH-CAM": ["Our DFT code then relaxed the perfect cell and eight of the defect's structures in DD-RSH-CAM, on the same lattice but without dispersion forces. The perfect cell's atoms moved by up to 0.01 Å, which gained 0.02 eV, and the defect's structures were given the same moves beforehand. The valence-band top and the gap of 1.51 eV are DD-RSH-CAM's by our DFT code for the crystal's own cell, whose atoms were relaxed likewise, but on a k-mesh and with its symmetry kept. That widened the gap by 0.01 eV. DD-RSH-CAM's share of exact exchange falls from 100% at short range to 8% at long range, which is the inverse of the crystal's electronic permittivity, and is half way between at 0.4 Å. Where a band edge is made of d levels whose shell isn't full, DD-RSH-CAM's gap can be far too wide: by 1 to 3 eV in the monoxides from MnO to NiO (Liu et al., 2020, J. Phys.: Condens. Matter 32, 015502). In our tests it is 0.7 eV too wide in TiO₂, whose shell is empty, and in LiCoO₂, whose cobalt has no moment, it is 6.5 eV where HSE06 gives 4.2.", "At each structure's end our DFT code searched for a lower electronic state, with the net spin free. The atoms were held in that search, so it can miss a state that is lower only once they have moved. For the states that count it found none more than 0.03 eV lower.", "Last, this hybrid relaxed the defect straight from each supplied structure. At +3 that gave the state that counts, whose gain on relaxing is from there.", "With r²SCAN+rVV10, VASP also relaxed the states that are stable or nearly so in a larger supercell, of 114 atoms whose images lie 14.4 Å apart, and corrected them likewise. That changed their energies by −0.02 eV at +3, −0.06 eV at +1, −0.15 eV at 0, −0.18 eV at −1, −0.10 eV at −2 and −0.23 eV at −3. In that cell they and the perfect crystal were last relaxed with four k-points in place of one, which by itself changed their energies by up to 0.03 eV. DD-RSH-CAM wasn't run in that cell, and its energies at those charges are given the same changes. Any other charge takes the change of the nearest one that was repeated.", "As the Fermi level rises through the gap, the defect's charge goes from +1 to 0, then −1. (+1/0) lies 0.61 eV above the valence-band top and 0.90 eV below the conduction-band bottom. (0/−1) lies 0.74 eV above the valence-band top and 0.77 eV below the conduction-band bottom.", "Counting from the valence-band top, the study from r²SCAN+rVV10's energies, in HSE06's gap of 1.5 eV, has (+1/0) at 0.61 eV; (0/−1) at 0.77 eV. That puts (+1/0) 0.89 eV and (0/−1) 0.73 eV below HSE06's conduction-band bottom.", "At a charge of +1, it has 3 W at 1.99 to 2.18 Å and 4 Se at 2.27 to 2.40 Å. At a charge of 0, with one unpaired electron and 56% of the atoms' spin on two W, it has 3 W at 2.04 to 2.19 Å and 4 Se at 2.37 to 2.41 Å. At a charge of −1, it has 3 W at 2.12 to 2.15 Å and 6 Se at 2.48 to 2.55 Å.", "At a charge of −3 it can rearrange, but the best such structure that was found misses being stable by 0.43 eV where it comes nearest: it has 1 Se at 1.90 Å and 3 W at 2.20 Å, and one Se atom has moved 1.1 Å away from it.", "The defect's own relaxation in DD-RSH-CAM gained 0.01 eV at +3, 0.01 eV at +2, 0.01 eV at +1, 0.01 eV at 0, 0.01 eV at −1, 0.01 eV at −2 and 0.01 eV at −3.", "At a charge of 0 the defect can capture an electron from the conduction-band bottom, which frees 0.77 eV. The atoms then move, by 3.0 amu^½ Å in mass-weighted distance, and give 0.26 eV to phonons, so the emission peaks at 0.51 eV. By the forces that set off that motion, the phonons' mean energy is 51 meV. That makes the band 0.27 eV wide at half its height in the cold, and 0.31 eV at 300 K. The two states' parabolas cross 0.25 eV up, which is the classical barrier to capture without light. Any error in DD-RSH-CAM's gap passes into these energies. Stiff modes rule the phonons' mean energy, and far softer ones the atoms' motion, so that Huang–Rhys factor can't be trusted. This hybrid's light, as it's calculated here, wasn't checked against measurement.", "The charge 0 is stable by only 0.07 eV, which is within this method's error, so it may not be stable at all."]}, "run_times": ["HSE06 single point, with a search for lower states, in our DFT code (54 atoms): 599 s on 8 vCPUs (Intel Xeon).", "HSE06 relaxation, with a search for lower states, in our DFT code, 8 runs (54 to 55 atoms): 177 to 2,353 s each on 8 vCPUs (AMD EPYC, Intel Xeon).", "HSE06 band edges of the host in our DFT code (6 atoms): 7 s on 16 vCPUs (AMD EPYC).", "HSE06 relaxation of the host's own cell in our DFT code (6 atoms): 26 s on 8 vCPUs (Intel Xeon).", "HSE06 band edges of the host in our DFT code (6 atoms): 41 s on 8 vCPUs (Intel Xeon).", "DD-RSH-CAM single point, with a search for lower states, in our DFT code (54 atoms): 755 s on 8 vCPUs (AMD EPYC).", "DD-RSH-CAM relaxation, with a search for lower states, in our DFT code, 8 runs (54 to 55 atoms): 417 to 1,586 s each on 8 vCPUs (AMD EPYC, Intel Xeon).", "DD-RSH-CAM band edges of the host in our DFT code (6 atoms): 7 s on 16 vCPUs (AMD EPYC).", "DD-RSH-CAM relaxation of the host's own cell in our DFT code (6 atoms): 17 s on 8 vCPUs (Intel Xeon).", "DD-RSH-CAM band edges of the host in our DFT code (6 atoms): 17 s on 8 vCPUs (AMD EPYC).", "HSE06 relaxation, with a search for lower states, in our DFT code (55 atoms): 17 s on one H100.", "HSE06 single point, with a search for lower states, in our DFT code (55 atoms): 10 s on one H100.", "DD-RSH-CAM relaxation, with a search for lower states, in our DFT code (55 atoms): 25 s on one H100.", "DD-RSH-CAM single point, with a search for lower states, in our DFT code (55 atoms): 12 s on one H100.", "HSE06 single point of a reference in our DFT code (12 atoms): 13 s on 8 vCPUs (AMD EPYC).", "r²SCAN+rVV10 single point, with a search for lower states, in our DFT code, 4 runs (54 to 55 atoms): 111 to 145 s each on 8 vCPUs (AMD EPYC).", "r²SCAN+rVV10 single point of a reference in our DFT code (12 atoms): 3 s on 8 vCPUs (AMD EPYC).", "G₀W₀ of the host in our DFT code (6 atoms): 12 s on 16 vCPUs (AMD EPYC).", "G₀W₀ of a doped supercell in our DFT code, 2 runs (55 atoms): 65 to 121 s each on 16 vCPUs (AMD EPYC, Intel Xeon)."]}